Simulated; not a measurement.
{"fragment": "SiH3SiHSiH3", "formula": "Si3H7", "face": "Ti₅Si₃(0001)", "about": "Part of a network of reactions for the thermal atomic layer deposition of Ti5Si3 on itself. The slab was cut from the crystal at rev-vdW-DF2's lattice (a = 7.444, c = 5.105 Å), and is 7.7 Å thick, with its lowest 53% of atoms held and Si and Ti outermost. In rev-vdW-DF2 it had the lowest surface energy of 13 endings of 3 low-index faces that aren't polar, each in its smallest cell, at chemical potentials midway between those of the film's equilibria with its two neighbouring solids. It's a magnet in rev-vdW-DF2, with up to 0.3 μB on an atom, and the learned potentials that proposed its structures take no spin. In rev-vdW-DF2's tests of this slab with Cl, CO and an adatom, a finer k-mesh than the energies' moved an energy of adsorption by up to 0.005 eV (0.2%), and more held layers by 0.08 eV (3.8%), where the percentages are of those energies' mean size. The moments lie in the slab's held underside, and the calculated crystal has none. They vary by a few μB a cell with the method and the k-mesh, at little cost in energy. r²SCAN+rVV10 would make the clean slab a stronger magnet, and 10 meV an atom lower than without spin, but that state isn't used.", "method": "Plane-wave PAW DFT. rev-vdW-DF2 made the structures and vibrations, from starts that learned potentials proposed, and r²SCAN+rVV10, optB88-vdW and RPBE are single points on those structures. optB88-vdW is close kin to rev-vdW-DF2, so their agreement shows little, and RPBE has no dispersion, so it binds large fragments too weakly. A star marks what is adsorbed. Each fragment is alone in its cell on a clean face, where a film that grows is crowded and rough. Energies are electronic, with no zero-point energy unless they say so. The slab is Ti54Si36, with its lowest 48 atoms held, in a cell of 1.44 nm² by 25 Å, with a dipole correction. Its k-mesh is 2×2 shifted for structures and 3×3 shifted for energies, which are extrapolated from a Gaussian smearing of 0.2 eV. Each energy had a search for lower electronic states. rev-vdW-DF2's also tested for a magnet, and the other methods have spin only where it found one. Free molecules and solids were relaxed in rev-vdW-DF2 too, in cells and meshes of their own, and each method has one cutoff for them and the slab. Atoms count as bonded within 1.22 times the sum of their covalent radii plus 0.1 Å, and hollows of different stacking aren't told apart. Wavenumbers are with the slab held still, so by the reduced mass the stretch of a bond to one of its atoms is too low, by up to about half where that atom is much the lighter.", "search": "The learned potential PET-MAD relaxed 112 starts, which were made by docking it at random sites. It then tried 64 changes to the lowest. Another learned potential relaxed 144 more starts. DFT relaxed 5 of the proposed structures.", "known_errors": ["Against 9 binding energies of H, O and small molecules on Ru, Rh and Ir, derived from measurements, the mean absolute error was 0.33 eV (29% of the mean size) in rev-vdW-DF2, 0.49 (43%) in r²SCAN+rVV10, 0.33 (29%) in optB88-vdW and 0.29 (25%) in RPBE. In rev-vdW-DF2, all of them were too strong. RPBE's error is mostly that of NH₃ and two alkanes, which it binds too weakly or not at all. In rev-vdW-DF2, 7 differences between them of over 0.2 eV (0.61 on average) were 25% off, and 100% had the right sign. So rev-vdW-DF2 missed our pass mark (0.2 eV and 25%, with differences under 50% off and 85% right in sign). Trends between faces are barely tested. No measured case had a halogen, a precursor or a large ligand, or was on Mo or a compound.", "A random 75 early fragments were searched again, about three times as hard and from another seed. In rev-vdW-DF2 that found a state over 0.1 eV lower (3% of a mean formation energy) in 6 of them, by at most 0.8 eV. The larger ones among them had had about 50 to 65 starts on PET-MAD, where later ones have 112."], "first_starts_that_became_something_else_on_PET-MAD": {"SiH3SiHSiH2* + H*": 29, "SiH3SiSiH3* + H*": 8, "SiH3SiH* + SiH3*": 5, "SiH2SiHSiH2* + 2 H*": 5, "others": 4}, "formation_energy_eV": {"reaction": "3 SiH4(g) → SiH3SiHSiH3* + 2.5 H2(g)", "rev-vdW-DF2": -2.82, "r²SCAN+rVV10": -2.9, "optB88-vdW": -2.63, "RPBE": -1.51, "range": "1.39 eV, 56% of their mean size (0.27 eV without RPBE)", "signs": "agree"}, "in_rev-vdW-DF2": {"bonded": "Si to 1 Ti (×2); H to 1 Ti (×3); Si to 3 Ti", "bonds_to_the_slab_Å": {"Si1–Ti(s)": [2.83], "H3–Ti(s)": [2.0], "Si5–Ti(s)": [2.55, 2.65, 2.65], "H6–Ti(s)": [2.04], "Si7–Ti(s)": [2.83], "H9–Ti(s)": [2.0]}, "own_bonds_Å": {"Si1–H2": 1.49, "Si1–H3": 1.56, "Si1–H4": 1.49, "Si1–Si5": 2.32, "Si5–H6": 1.57, "Si5–Si7": 2.32, "Si7–H8": 1.49, "Si7–H9": 1.56, "Si7–H10": 1.49}, "bader_charge_e": "not given, as its basins were doubtful", "work_function_eV": {"clean": 4.54, "with_it": 4.33}, "d_band_centre_of_the_bonded_atoms_when_clean_eV": 0.95, "moment_of_the_cell_μB": {"clean": 2.07, "with_it": 0.03}, "largest_move_of_a_slab_atom_Å": 0.16, "wavenumbers_cm-1": "74 78 120 163 189 191 223 288 289 418 440 476 479 555 570 616 756 759 884 893 905 1099 1107 1689 1702 1708 2144 2147 2161 2164", "poses_and_their_eV_above_it_on_the_structures_mesh": [["Si to 1 Ti (×2); H to 1 Ti (×3); Si to 3 Ti", 0.0], ["H to 1 Ti (×4); Si to 1 Si and 2 Ti (×2)", 0.4], ["Si to 2 Ti; H to 1 Ti (×3); Si to 1 Si and 2 Ti; Si to 1 Ti", 0.46], ["Si to 1 Si and 2 Ti (×2); H to 1 Ti (×4); Si to 2 Si and 2 Ti", 0.59]], "structure_Å": "Si1 0.00 0.00 2.77; H2 0.28 1.15 3.67; H3 -0.84 0.62 1.60; H4 -0.93 -0.98 3.41; Si5 1.86 -0.89 1.71; H6 1.86 -2.47 1.83; Si7 3.72 -0.01 2.77; H8 4.65 -0.99 3.40; H9 4.55 0.62 1.61; H10 3.44 1.14 3.68; Ti(s) 0.20 0.21 -0.05; Ti(s) 1.86 -2.58 -0.21; Ti(s) 3.51 0.21 -0.05"}, "doubts": ["Some of these results are doubtful; see the notes after them."], "notes_on_the_results": {"doubts": ["It has no spin in r²SCAN+rVV10, which would make the slab a stronger magnet. Its energy includes rev-vdW-DF2's change with spin less the clean slab's, of -0.01 eV.", "It had the program's warning on its electronic state: unconfirmed state."]}, "run_times": ["a search for a fragment's poses with the learned potential PET-MAD (100 atoms): 720 s on 16 vCPUs (AMD EPYC).", "relaxations with a learned potential, and not DFT (100 atoms): 21 s on one shared H100.", "rev-vdW-DF2 relaxation of a slab, 6 runs (90 to 100 atoms): 360 to 1,173 s each on 16 vCPUs (AMD EPYC, Intel Xeon).", "rev-vdW-DF2 single point on a slab, with a search for lower electronic states, 5 runs (90 to 100 atoms): 38 to 9,352 s each on 16 vCPUs (AMD EPYC, Intel Xeon).", "r²SCAN+rVV10 single point on a slab, with a search for lower electronic states, 2 runs (90 to 100 atoms): 334 to 338 s each on 16 vCPUs (Intel Xeon).", "optB88-vdW single point on a slab, with a search for lower electronic states, 2 runs (90 to 100 atoms): 889 to 2,822 s each on 16 vCPUs (AMD EPYC).", "RPBE single point on a slab, with a search for lower electronic states, 2 runs (90 to 100 atoms): 1,175 to 2,745 s each on 16 vCPUs (AMD EPYC, Intel Xeon).", "rev-vdW-DF2 force constants of an adsorbate by finite differences in the DFT code, 2 runs (100 atoms): 2,005 to 2,382 s each on 16 vCPUs (Intel Xeon)."]}